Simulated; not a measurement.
{"formula": "Li3Ce3InS8", "space_group": "R-3m", "property": "magnetic ground state among collinear orders", "method": {"name": "r²SCAN", "program": "dft", "known_error": "On compounds of Ce, Yb and the actinides in our tests, it told rightly whether a magnet has a net moment or is an antiferromagnet in 29 of 41, and gave moments to 30 of 43 that have no magnetic order. Its competing phases and elements may have used any of our builds. Put on one zero, their energies agreed within 0.13 meV per atom in nine of ten, but about one magnetic run in fifty ended in another state."}, "notes": ["The moments are spins alone, and a site's is that within a sphere whose radius is about 0.4 of its atom's shortest bond.", "r²SCAN leaves the 4f electron of trivalent Ce at the Fermi level, which can make an insulator a metal. A partly filled 4f shell has several states in r²SCAN, and a calculation can end in one that is up to 0.1 eV per atom above the lowest.", "r²SCAN can give a metal moments that are too large, or that the real one lacks, and can choose the wrong order.", "The moment on Ce is the spin alone, without the orbital moment, which opposes the spin and is usually larger."], "caution": "Some of these results are doubtful; see the notes after them.", "structure": {"cell": {"a": 8.01, "c": 18.445}, "sites": [["Li", "9d", 0.5, 0, 0.5], ["Ce", "9e", 0.5, 0, 0], ["In", "3a", 0, 0, 0], ["S", "6c", 0, 0, 0.2483], ["S", "18h", 0.1583, 0.8417, 0.0818]], "relaxed_in": "r²SCAN", "starting_structure": "a calculated one from the Alexandria database"}, "values": {"magnetic_order": "antiferromagnetic", "kind_of_order_is_decided_in_this_method": false, "net_moment_μB_per_formula_unit": 0.0, "site_moments_μB": {"Ce": [0.71, -0.71]}, "list_of_orders": [{"order": "the ground state's order (spins opposed in 2/3 of the Ce–Ce pairs at 4.00 Å, 1/3 at 6.58 Å and 1/3 at 6.92 Å)", "energy_meV_per_magnetic_atom": -51}, {"order": "spins opposed in 2/3 of the Ce–Ce pairs at 4.00 Å, 2/3 at 6.58 Å and 1/3 at 6.92 Å", "energy_meV_per_magnetic_atom": -51}, {"order": "spins opposed in 2/3 of the Ce–Ce pairs at 4.00 Å, 1/3 at 6.58 Å and 2/3 at 6.92 Å", "energy_meV_per_magnetic_atom": -51}, {"order": "spins opposed in 2/3 of the Ce–Ce pairs at 4.00 Å, 2/3 at 6.58 Å and 2/3 at 6.92 Å", "energy_meV_per_magnetic_atom": -50}, {"order": "parallel spins", "energy_meV_per_magnetic_atom": 0}]}, "ground_state": {"method": "r²SCAN", "program": "dft", "energy_above_hull_meV_per_atom": 72}, "notes_on_the_results": {"notes": ["By their coarse meshes of k-points, the list's energies can be several meV off.", "The magnetic order is undecided, since the lowest states are too close to rank with confidence. One of them has a net moment of 0.7 μB per formula unit, and the values are for another. Spins are opposed in 2/3 of the Ce–Ce pairs at 4.01 Å. The spins form (110) layers 2.0 Å apart, two up and two down.", "This is the lowest state found from seven collinear starts. The list's distances and energies, per Ce, are from rougher runs with fewer k-points, on the structure relaxed from parallel spins. With the two compared states relaxed and with the full k-points, this state lies 51 meV per Ce below parallel spins. The list leaves out further states, from +0.1 up.", "In our runs on such 4f spins, the parallel order and the best opposed one mostly lie within a few meV, so a difference this large probably comes from another filling of the 4f orbitals. So the order is in doubt.", "The ground state's Fermi level lies less than 0.1 eV above a gap of about 0.9 eV, with 4 electrons between them for every 30 atoms, and less than 0.1 eV below a gap of about 0.8 eV, with 2 holes between them for every 30 atoms."]}}